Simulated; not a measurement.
{"film": "amorphous In–Ga–Zn oxide (In:Ga:Zn = 2:3:1)", "defect": "an oxygen vacancy", "method": "Plane-wave PAW DFT in VASP 6.6.1, with the potentials In_d, Ga_d_GW, Zn, O and H, at 450 eV, in a periodic amorphous cell of about 72 metal atoms, made self-consistent at the one k-point (¼, ¼, ¼). Each run begins with a rough one in PBEsol, which in a charged cell gives a BRMIX warning, as it starts from neutral atoms. Every run is a single point at a structure that r²SCAN relaxed in our DFT code, in a cell that a learned potential had quenched. A defect's structure is a minimum from a search about one site. It needn't be the lowest there, nor its charge the stable one. The cell has one defect for about 100 O, and a uniform background cancels any charge. Its O are matched to the perfect film's by the least movement, which also names any vacant site, and a distance from the defect is from the nearest of that site and its H. r²SCAN and LAK are meta-GGAs, and HSE06 is a screened hybrid. A shift is a core electron's binding energy, as XPS sees it, less its element's mean in the perfect cell. An initial-state shift has no hole, and is that of the depth of r²SCAN's 1s level, for the metals too. A shift with the hole comes from the cost in total energy of taking an electron from one atom's O 1s, In 3d, Ga 2p or Zn 2p shell and out of the cell, while the valence electrons relax, without spin, and the atoms and the other core electrons are held. That cost less the 1s level's depth is set against its mean over eight O, or two atoms of that metal, drawn at random from the perfect cell, and the difference is added to the initial-state shift. A defect's cell is aligned with the perfect one on the levels of the half of the atoms that lie furthest from the defect. The atoms described are any hydroxyl's O, the nearest metal to any H on metal and, where electrons are trapped, the nearby metal or pair of metals whose spheres gain most s electrons in r²SCAN. Beside an H, those must also match the metals that hold the electrons in our DFT code. If that leaves no O or no metal, the most changed one is added, which is that within 4 Å whose 1s level the defect moves most, up or down. In, Ga and Zn count as bonded to O within 2.65, 2.35 and 2.5 Å, and to H within 2.45, 2.2 and 2.25, and H to O within 1.3.", "film's_making": "The film is modelled by 8 cubic, periodic and stoichiometric cells of 174 atoms, with no surface and no hydrogen of their own. A learned potential cooled each from a melt, at 10 K/ps from 1,900 to 700 K, at no pressure. r²SCAN relaxed the cells to zero pressure, though a cube keeps a shear stress of about 1 GPa, and aged them: it put a vacancy (neutral, and +2) or a proton at each O, or a hydride beside each metal atom, relaxed, undid that and relaxed again, and kept any form that was over 0.04 eV lower with no O–O or metal–metal bond. A wider search can still find lower ones. A sputtered or ALD film isn't made so, and its structure may differ.", "known_errors": "An initial-state shift can have the wrong sign beside a defect: in our first 450 or so defects, r²SCAN's hole added 0.4 to 1.0 eV at a hydroxyl, and took 0.3 to 1.0 eV from a metal with trapped electrons, 0.2 ± 0.1 from a hydride's metal and 0.1 ± 0.2 from an O beside a vacancy. Beside a charged defect that was alone, with no free carriers, the shifts would be roughly 0.2 eV higher for each positive charge and lower for each negative one, which can be 100% of them, and that isn't added. The few drawn atoms leave the zero of the shifts with a hole unsure by about 0.04 eV, or 8% of a shift of 0.5 eV. In five defects' cells, a cutoff of 600 eV or four k-points moved r²SCAN's shifts by at most 0.01 eV, or 2% of their mean size. Between gases, such shifts were within about 5% of those of PySCF with all electrons, though each metal had only two or three gases. No larger cell was tried, and no second code has repeated a film.", "lab_check": "Against hydroxyls' measured O 1s shifts in eight crystalline hydroxides and oxyhydroxides, r²SCAN's were 14% (0.16 eV) off on average, mostly too small, which passes our bar of 25%. LAK's and HSE06's were 12% off. In amorphous InGaZnO₄, ZnGa₂O₄ and ZnAl₂O₄, seven separations of O 1s from a metal's line, less the same in that metal's own oxide, were 92% (0.23 eV) off in r²SCAN, which misses that bar, though the sources themselves scatter by 0.1 to 0.3 eV. The shifts of metal–metal bonds in GaSe and InSe had the right sign and were 33% too small, but are too few for a test. No shift at a vacancy or a hydride was checked.", "series": "XPS shifts: oxygen vacancies in amorphous In–Ga–Zn oxide (In:Ga:Zn = 2:3:1)", "cell": {"name": "cell 3, site 127, from a later search", "atoms_with_no_defect": "In24 Ga36 Zn12 O102", "side_Å": 12.95, "film's_density_g/cm³": 5.81}, "charge": "+2", "metals_about_the_vacant_site_in_the_perfect_film": "InGa2", "atoms_within_4_Å_of_the_defect_or_described_below,_by_their_numbers_in_this_cell,_xyz_in_Å": "the vacant site: 0.00 0.00 0.00; O 83: -1.75 0.87 0.66; O 143: 0.28 -1.74 -1.33; O 158: 1.06 1.91 -0.63; Ga 46: -0.81 2.11 -0.26; Ga 44: 1.40 -0.44 -1.90; In 12: -0.83 -2.42 0.33; O 92: 2.72 -0.25 -0.57; Zn 67: 2.21 -1.32 1.10; O 119: 0.69 -2.36 1.78; Ga 37: 2.66 1.44 0.41; O 126: 2.37 0.44 1.95; Ga 57: -1.87 0.58 2.49; O 171: 0.63 0.84 -3.00; O 135: -1.59 2.14 -1.89; O 150: -1.80 -1.30 2.39; O 172: -2.77 -1.92 -0.27; O 93: -0.36 1.50 3.08; In 7: -3.47 0.38 -0.47; O 85: -2.65 -0.21 -2.41; Ga 26: -1.28 0.62 -3.29; Ga 27: 1.39 0.84 3.42; Ga 50: 1.47 2.52 -2.45; O 128: -0.63 3.82 0.34", "about_this_form": ["The film doesn't go back once this defect is undone, so its changes include a lasting rearrangement."], "atoms": [{"line": "O 1s of atom 83", "is": "the most changed O within 4 Å", "neighbours_(and_how_many_O_each_metal_has)": "Ga at 1.81 Å (4 O), Ga at 1.86 Å (4 O), In at 2.12 Å (6 O)", "from_the_defect_Å": 2.06, "in_the_perfect_film": "Ga at 1.83 Å (4 O), Ga at 1.87 Å (5 O), In at 2.06 Å (6 O)", "moved_from_there_Å": 0.64, "initial-state_shift_in_r²SCAN_eV": 0.45, "of_which_the_change_from_the_perfect_film_eV": 0.72, "shift_with_the_hole_eV": {"r²SCAN": 0.57, "LAK": 0.61, "HSE06": 0.6}}, {"line": "Ga 2p of atom 46", "is": "the most changed metal within 4 Å", "neighbours": "O at 1.80, 1.81, 1.82 and 1.91 Å; nearest metal Ga at 2.81 Å", "from_the_defect_Å": 2.28, "in_the_perfect_film": "O at 1.85, 1.86, 1.87, 1.88 and 2.14 Å; nearest metal Ga at 2.94 Å", "moved_from_there_Å": 0.42, "initial-state_shift_in_r²SCAN_eV": -0.05, "of_which_the_change_from_the_perfect_film_eV": 0.47, "shift_with_the_hole_eV": {"r²SCAN": 0.0, "LAK": -0.01, "HSE06": 0.01}}], "other_atoms_within_4_Å": {"columns": "the atom (and its neighbours), its distance from the defect in Å, its initial-state shift in r²SCAN, and the change in that from the perfect film, in eV", "rows": ["O 143 (In2Ga) 2.21 -0.20 0.31", "O 158 (Ga4) 2.27 0.49 0.34", "Ga 44 (4 O) 2.40 -0.10 -0.01", "In 12 (6 O) 2.58 0.23 0.21", "O 92 (InGa2Zn) 2.79 0.21 -0.21", "Zn 67 (4 O) 2.79 -0.10 -0.12", "O 119 (In2Zn2) 3.04 0.11 0.18", "Ga 37 (5 O) 3.05 0.17 -0.07", "O 126 (Ga2Zn) 3.10 -0.01 -0.11", "Ga 57 (4 O) 3.17 0.30 0.27", "O 171 (Ga3, was InGa3) 3.18 0.17 -0.13", "O 135 (InGa2) 3.26 -0.39 0.13", "O 150 (In2Ga2) 3.27 0.14 0.06", "O 172 (In3Ga) 3.38 -0.12 0.03", "O 93 (InGa2) 3.44 0.10 -0.03", "In 7 (6 O) 3.52 -0.23 0.11", "O 85 (In2Ga) 3.58 -0.54 0.03", "Ga 26 (5 O) 3.59 -0.32 -0.12", "Ga 27 (4 O) 3.78 -0.08 -0.07", "Ga 50 (5 O) 3.81 0.19 -0.02", "O 128 (InGa2) 3.89 0.02 0.30"]}, "initial-state_shifts_in_r²SCAN_of_the_cell's_101_O": {"mean_change_from_the_perfect_film_of_the_13_within_4_Å_eV": 0.12, "greatest_eV": {"here": 0.9, "at_the_same_sites_in_the_perfect_film": 0.82}, "number_over_+0.8_eV": {"here": 2, "at_the_same_sites_in_the_perfect_film": 3}}, "rough_addition_to_the_shifts_beside_the_defect_if_it_were_alone,_with_no_background_or_free_carriers,_as_a_point_charge_in_the_film's_calculated_static_permittivity_eV": 0.4, "mean_seconds_for_one_hole_on_16_vCPUs,_with_the_last_two_starting_from_r²SCAN's_orbitals": {"the start in PBEsol": 312, "r²SCAN": 468, "LAK": 605, "HSE06": 3052}, "run_times": ["r²SCAN ground state, with core levels and field gradients, in VASP, 2 runs (173 to 174 atoms): 784 to 834 s each on 16 vCPUs (AMD EPYC).", "single points with a core hole in r²SCAN, then LAK, then HSE06, in VASP, 2 runs (173 atoms): 3,939 to 4,936 s each on 16 vCPUs (AMD EPYC).", "LAK ground state, with core levels and field gradients, in VASP (173 atoms): 1,304 s on 16 vCPUs (AMD EPYC).", "HSE06 ground state, with core levels and field gradients, in VASP (173 atoms): 2,917 s on 16 vCPUs (AMD EPYC)."]}